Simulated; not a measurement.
{"formula": "Sc2HfRh3Ge3", "space_group": "Amm2", "property": "orbital make-up of the electronic states", "method": {"name": "r²SCAN, with Löwdin's projections of the states", "program": "our DFT code", "known_error": "In our tests on 61 crystals, our DFT code and VASP agreed within 0.05 eV on a centre and 1 point on a share nine times in ten, but another choice of orbitals often changes a share by 10 to 60% of itself, and typically moves a centre by 0.1 eV, or by 0.3 for an early metal's d and 0.7 for a metal's p."}, "notes": ["Our DFT code projects the states on free atoms' orbitals, made orthogonal by Löwdin's method, and our own script averages over energy, so counts and shares are approximate.", "A shell's centre is the mean energy of the middle 80% of its filled states, over all its element's atoms, and its marks are the means around their 10% and 90% points. Its count includes its share of the bonds, so a formally empty shell has one too.", "Energies are from the Fermi level, and states are counted down to −12 eV, or −17 for Sc 3d, Hf 5d, Ge 4s and Ge 4p. A shell may have gaps between its marks, so its centre is a mean and needn't be a level. Weight in a distant band can pull a mark far out, and the centre too.", "Densities of states are of both spins, and are converged to about 5%, except beside narrow peaks and in dips. Those at the Fermi level are averaged over about 0.1 eV, so beside a steep edge they take in its tail.", "The rest of the states lies in shells that aren't named, such as most elements' outer s, or in no orbital, as between the atoms. Most metals' empty p shells aren't projected on, so their neighbours' counts and shares take in part of that weight.", "The d shell of Sc is wide enough to take in part of the neighbours' states, so its weight in the filled states and at the Fermi level can be too high.", "These states are calculated without spin–orbit coupling, which would split Hf 5d."], "values": {"filled_shells": {"Sc 3d": {"electrons_per_atom": 1.8, "centre_eV": -2.36, "lower_mark_eV": -6.5, "upper_mark_eV": -0.5}, "Hf 5d": {"electrons_per_atom": 3.0, "centre_eV": -2.82, "lower_mark_eV": -7.3, "upper_mark_eV": -0.7}, "Rh 4d": {"electrons_per_atom": 8.3, "centre_eV": -2.98, "lower_mark_eV": -5.0, "upper_mark_eV": -1.3}, "Ge 4s": {"electrons_per_atom": 1.3, "centre_eV": -9.55, "lower_mark_eV": -10.5, "upper_mark_eV": -5.6}, "Ge 4p": {"electrons_per_atom": 3.1, "centre_eV": -3.51, "lower_mark_eV": -5.6, "upper_mark_eV": -1.0}}, "states_at_the_fermi_level_per_eV_per_atom": 0.47, "mean_states_per_eV_per_atom_in_ranges_from_the_fermi_level": {"−1.5 to 0 eV": 0.56, "−0.3 to 0 eV": 0.35, "0 to 0.3 eV": 0.5, "0 to 1.5 eV": 0.51}, "shares_at_the_fermi_level_percent": {"Rh 4d": 40, "Sc 3d": 23, "Ge 4p": 15, "Hf 5d": 15, "Ge 4s": 2, "the rest": 5}, "states_at_the_fermi_level_per_eV_per_atom_of_its_element": {"Sc 3d": 0.48, "Hf 5d": 0.63, "Rh 4d": 0.56, "Ge 4s": 0.03, "Ge 4p": 0.21}}, "structure": {"cell": {"a": 3.863, "b": 11.476, "c": 6.643}, "sites": [["Sc", "4d", 0, 0.2111, 0], ["Hf", "2a", 0, 0, 0.3671], ["Rh", "2b", 0.5, 0, 0.0348], ["Rh", "4e", 0.5, 0.1209, 0.6637], ["Ge", "2a", 0, 0, 0.7906], ["Ge", "4e", 0.5, 0.1677, 0.288]], "relaxed_in": "r²SCAN", "starting_structure": "a calculated one from the Open Quantum Materials Database"}, "ground_state": {"method": "r²SCAN", "program": "our DFT code", "energy_above_hull_meV_per_atom": 0, "magnetic_order": "none"}, "notes_on_the_results": {"notes": ["Within 1.5 eV of the Fermi level the density of states, per eV and atom and averaged over about 0.1 eV, is highest (0.95) at −1.25 eV. Within 1.5 eV of the Fermi level it is lowest (0.29) at −0.25 eV."]}, "run_times": {"this_property": ["Our DFT code, r²SCAN single point with density of states (9 atoms, 324 k-points, 2,448-point k-mesh for the density of states): 46 s on 16 vCPUs (AMD EPYC)."]}}